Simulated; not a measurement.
{"formula": "Fe5O7", "space_group": "Cm", "property": "lattice thermal conductivity", "of": {"temperature_K": 300}, "method": {"name": "harmonic phonons by finite displacements in r²SCAN+U", "program": "Our DFT code for the forces and phonopy 4.13 for the interpolation, with our own scripts for the force constants and sums", "known_error": "In our tests of r²SCAN, 11 of 136 crystals with a measured structure had an imaginary mode, and in 7 crystals whose lowest mode was at 20i to 73i cm⁻¹, VASP's lay within 9 cm⁻¹ of it."}, "notes": ["Wavevectors q are in the reciprocal axes of the conventional cell.", "The remaining notes are on the crystal's structure and ground state.", "In our tests on oxides, the gap in r²SCAN with a U missed measured ones by 0.5 eV on average, and was about as often too wide as too narrow.", "r²SCAN+U can choose the wrong magnetic order, or give one to a crystal that really has none.", "With a U, an order of the d orbitals can distort a crystal far more than it really does."], "caution": "Some of these results are doubtful; see the notes after them.", "values": {"conductivity_W_per_m_K": null}, "structure": {"cell": {"a": 9.618, "b": 2.882, "c": 8.766, "beta": 105.07}, "sites": [["Fe", "2a", 0, 0, 0], ["Fe", "2a", 0.1067, 0, 0.4027], ["Fe", "2a", 0.217, 0, 0.826], ["Fe", "2a", 0.4116, 0, 0.5965], ["Fe", "2a", 0.8072, 0, 0.222], ["O", "2a", 0.0619, 0, 0.6267], ["O", "2a", 0.1435, 0, 0.1956], ["O", "2a", 0.369, 0, 0.0423], ["O", "2a", 0.4572, 0, 0.3697], ["O", "2a", 0.6068, 0, 0.9084], ["O", "2a", 0.7631, 0, 0.4692], ["O", "2a", 0.844, 0, 0.7706]], "relaxed_in": "r²SCAN+U (U = 2.5 eV on Fe)", "starting_structure": "a calculated one from the Materials Project"}, "ground_state": {"method": "r²SCAN+U", "program": "our DFT code", "energy_above_hull_meV_per_atom": 126, "magnetic_order": "ferrimagnetic"}, "notes_on_the_results": {"notes": ["No conductivity was calculated, since the Boltzmann equation needs every phonon to be real.", "There are imaginary modes at 1 of the 14 wavevectors that were calculated. The lowest calculated mode is 36i cm⁻¹ at q = (0, 0, 1/2). It has 66% of its kinetic energy on Fe and 34% on O, and moves the atoms mostly along b. O moves furthest. So the crystal would distort at 0 K, unless zero-point motion prevents it. Heat can make such a structure stable, which harmonic phonons can't show.", "Its d or f orbitals are ordered, and how its modes split depends on which of their states the search found.", "The remaining notes are on the crystal's structure and ground state.", "The crystal's relaxation began in space group C2/m with 12 atoms in the primitive cell, and didn't keep that symmetry."]}, "run_times": {"this_property": ["Our DFT code, r²SCAN+U single point, 421 runs (spin-polarised): from 34 s (12 atoms, 512 k-points) to 14 min (48 atoms, 128 k-points) on 16 vCPUs, summing to 28 h.", "Our DFT code, PBEsol+U single point, 4 runs (12 atoms, spin-polarised): from 9 s (60 k-points, light settings) to 17 s (80 k-points) on 4 vCPUs (AMD EPYC), summing to 51 s.", "Our DFT code, PBEsol+U single point, 2 runs (12 atoms, spin-polarised): 22 s (400 k-points) and 24 s (480 k-points) on 16 vCPUs (AMD EPYC).", "Our DFT code, PBEsol+U search for the lowest filling of the orbitals, 2 runs (12 atoms, 25 k-points, spin-polarised, light settings): 8 to 21 s each on 4 vCPUs (AMD EPYC).", "Our DFT code, PBEsol+U relaxation (12 atoms, 160 k-points, spin-polarised, 7 steps): 19 s on 16 vCPUs (AMD EPYC).", "Our DFT code, PBEsol+U single point with band energies, 2 runs (12 atoms, 400 k-points, spin-polarised): 21 s (bands at 28 k-points) and 32 s (bands at 266 k-points) on 16 vCPUs (AMD EPYC).", "Our DFT code, PBEsol+U DFPT permittivity and Born charges with their ground state (12 atoms, 225 k-points, 384-point k-mesh for the field's response in a reduced basis, spin-polarised): 5.0 min on 16 vCPUs (AMD EPYC).", "phonopy, phonon spectrum and thermal properties from given force constants (12 atoms): 6 s on 4 vCPUs (AMD EPYC).", "phonopy, phonon density of states from given force constants (12 atoms): 4 s on 4 vCPUs (AMD EPYC).", "Together these used 444 vCPU-hours."]}}